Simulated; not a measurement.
{"formula": "Cu2Al2TeS3", "space_group": "C2", "property": "point defect", "of": {"defect": "S vacancy", "site": ["S", "4c", 0.25, 0.2785, 0.7402]}, "method": {"name": "r²SCAN supercell at one k-point, searched from several starting structures in PBEsol, corrected for its size, and set against HSE06's band edges", "program": "VASP 6.6.1, with our DFT code for the band edges and the permittivity, and pydefect 0.10.1 for the correction", "known_error": "Seven anion vacancies' levels were 0.6 eV from measured ones on average; formation energies were 0.5 eV off for Schottky and Frenkel pairs, nearly all in halides, and a like calculation of neutral oxygen vacancies was 0.8 eV off."}, "notes": ["The remaining notes are on the crystal's structure and ground state.", "r²SCAN puts Cu's and Ag's filled d levels too high, so such a compound's gap is typically 0.6 to 1.1 eV too narrow, and can close."], "caution": "Some of these results are doubtful; see the notes after them.", "values": {"host_band_gap_eV": 2.38, "stable_charges": [2, 0, -1], "further_charges_may_be_stable": true, "transition_levels": [{"charges": "+2/0", "above_valence_band_eV": 0.66, "below_conduction_band_eV": 1.72}, {"charges": "0/-1", "above_valence_band_eV": 1.79, "below_conduction_band_eV": 0.59}], "formation_energy_with_fermi_level_at_valence_band_top_eV": {"+2": 0.72, "0": 2.03, "-1": 3.83, "-2": 6.24, "-3": 9.18}, "formation_energy_with_fermi_level_in_mid_gap_eV": 2.03, "growth_for_these_energies": {"favours_the_defect": "most", "chemical_potentials_from_elements_at_0_K_eV": {"S": -1.47}, "in_equilibrium_with": ["the phases into which the crystal would decompose, in its place", "elemental Cu", "solid CuAlS₂ from the Materials Project", "solid CuAl₅S₈ from the Materials Project"]}, "opposite_growth": {"chemical_potentials_from_elements_at_0_K_eV": {"S": -1.09}, "in_equilibrium_with": ["the phases into which the crystal would decompose, in its place", "elemental Te", "solid CuAlS₂ from the Materials Project", "solid CuAlTe₂ from the Materials Project"], "adds_to_formation_energy_eV": 0.38}, "unpaired_electrons": {"+2": 0, "0": 0, "-1": 1}, "capture_of_a_carrier": {"charge_before": -1, "captures": "hole", "zero_phonon_line_eV": 1.79, "relaxation_energy_eV": 0.23, "mean_phonon_energy_meV": 29, "huang_rhys_factor": 8.0, "classical_barrier_to_nonradiative_capture_eV": 2.68, "emission_peak_if_radiative_eV": 1.56, "emission_width_at_300_K_eV": 0.27}}, "structure": {"cell": {"a": 12.073, "b": 5.477, "c": 5.485, "beta": 116.09}, "sites": [["Cu", "4c", 0.1373, 0, 0.8612], ["Al", "4c", 0.1321, 0.5441, 0.4006], ["Te", "2a", 0, 0.2658, 0], ["S", "2b", 0, 0.7727, 0.5], ["S", "4c", 0.25, 0.2785, 0.7402]], "relaxed_in": "r²SCAN", "starting_structure": "a calculated one from the Open Quantum Materials Database"}, "ground_state": {"method": "r²SCAN", "program": "our DFT code", "energy_above_hull_meV_per_atom": 46, "magnetic_order": "none"}, "notes_on_the_results": {"notes": ["Charges from +2 to −4 were calculated, in a supercell of 48 atoms whose images lie 10.2 Å apart. There, at one mean-value k-point, away from Γ, VASP relaxed 21 defect structures with PBEsol, and then, with r²SCAN, the best at each charge that the defect held. A relaxation stops, often at its first step in the second functional, once it is predicted to gain under 4 meV more in the first or 8 meV in the second, and that gain is counted. One that runs out of steps may have up to 50 meV left. The size correction (after Kumagai and Oba) uses a static permittivity of 8.5 to 9.1 by axis. Of two sites it is on the one that is lowest at a charge of +2, by 0.38 eV in PBEsol. Its other charges were started only there, and on another site its levels may differ.", "Aligned by the mean electrostatic potential, HSE06's valence-band top lies 0.73 eV below r²SCAN's, and its conduction-band bottom 0.03 eV above r²SCAN's, whose gap is 1.63 eV with the supercell's settings. These values leave out spin–orbit coupling, which hardly changes the ground state's gap. Unless it is said below, a deep level stays put while those edges move, so its depth changes by that edge's shift.", "The level (+2/0) takes more than one electron at once (negative U), and there the charge +1 lies 1.06 eV higher.", "At a charge of +2, one Al atom nearby moves 1.5 Å away from the site, and then has 2 S at 2.24 to 2.27 Å, 1 Te at 2.60 Å and 1 Cu at 2.66 Å, while one other Al atom moves 1.4 Å away from the site. At a charge of 0, one Cu atom nearby moves 1.2 Å towards the site, and then has 1 Cu at 2.40 Å, 1 Te at 2.62 Å, 2 Al at 2.64 to 2.69 Å and 1 S at 2.83 Å, while one other Cu atom moves 1.1 Å towards the site. At a charge of −1, with one unpaired electron and 63% of the atoms' spin on two Cu, two Al and one Te, one Cu atom nearby moves 1.4 Å towards the site, and then has 1 Cu at 2.35 Å, 2 Al at 2.43 to 2.60 Å and 1 Te at 2.61 Å, while one other Cu atom moves 1.2 Å towards the site.", "At a charge of −2 it or the atoms near it can rearrange, but the best such structure that was found misses being stable by 0.03 eV where it comes nearest: one Cu atom nearby moves 1.8 Å towards the site, and then has 2 Al at 2.29 to 2.42 Å and 1 Cu at 2.41 Å.", "These energies put the crystal 46 meV per atom above its competing phases of other formulas, so it is taken as level with them, which narrows the chemical potentials' range or fixes them.", "At a charge of −1 the defect can capture a hole from the valence-band top, which frees 1.79 eV. The atoms then move, by 3.5 amu^½ Å in mass-weighted distance, and give 0.23 eV to phonons, so the emission peaks at 1.56 eV. Of that relaxation, 0.06 eV is the correction for the cell's size, mostly for the ions' polarisation beyond it. The motion and its forces are only those within the cell. By the forces that set off that motion, the phonons' mean energy is 29 meV, and so the Huang–Rhys factor is 8.0. That makes the band 0.19 eV wide at half its height in the cold, and 0.27 eV at 300 K. The two states' parabolas cross 2.7 eV up, which is the classical barrier to capture without light. Any error in HSE06's gap passes into these energies. Stiff modes rule the phonons' mean energy, so the Huang–Rhys factor is a lower bound. In our tests in GaN, this method's emission peaks were 0.15 to 0.9 eV too low.", "A separate search, for the crystal's doping limits, found this defect lower, with a formation energy at the valence-band top of 3.51 eV at a charge of −1 and 5.85 eV at −2, though perhaps on another site. So a stable charge or a level may be missing or wrong here.", "With the Fermi level at the valence-band top, the formation energy is 2.43 eV at a charge of +1 and 12.13 eV at −4. By these runs those charges are never stable, and in a larger cell the defect may not keep −4.", "The size correction reaches 2.1 eV, so the energy at a charge of −3 is less sure. The level (+2/0) lies inside r²SCAN's own valence band, and would leave the gap if it moved with that edge to HSE06's. Only the nearest neighbours are listed, so longer bonds may be left out."]}, "run_times": {"this_property": ["Our DFT code, r²SCAN single point (8 atoms, 60 k-points): 9 s on 4 vCPUs (AMD EPYC).", "Our DFT code, HSE06 single point with band energies (8 atoms, 60 k-points, bands at 4 k-points): 75 s on 16 vCPUs (AMD EPYC).", "Our DFT code, r²SCAN single point with band energies (8 atoms, 128 k-points, bands at 4 k-points): 7 s on 4 vCPUs (AMD EPYC).", "Our DFT code, r²SCAN DFPT Γ-point phonons, permittivity and Born charges with their ground state (8 atoms, 96 k-points, further k-points of its own for the field's response): 49 s on 16 vCPUs (AMD EPYC).", "pydefect, finite-size charge corrections, 24 runs: 2 to 3 s each on 4 vCPUs (AMD EPYC), summing to 49 s.", "Its runs, timed or not, include those on the perfect crystal, and any on an element, but not those behind its hull of competing phases."]}}